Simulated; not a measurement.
{"formula": "CsBiMnCl6", "space_group": "P312", "property": "relaxed structure and formation energy", "method": {"name": "r²SCAN+U+rVV10 (U = 1.7 eV on Mn)", "program": "dft", "known_error": "On oxides and halides with a U in our tests, it missed measured formation enthalpies by 0.03 eV per atom and volumes by 2% on average. Its competing phases and elements may have used any of our builds. Put on one zero, their energies agreed within 0.13 meV per atom in nine of ten, but about one magnetic run in fifty ended in another state."}, "notes": ["A learned potential took the relaxation's first steps, and DFT finished it. No distortion of lower symmetry was looked for, except any that an order of spins or orbitals brings, so the crystal may be unstable against one.", "The values with spin–orbit coupling rest on a further run, with no atom moved and the spins started along c. All the others leave it out. In our tests on four compounds of Pb, formation energies lay 0.12 eV per atom below measured enthalpies on average without the coupling, and 0.03 below with it.", "The hull is built from a list of measured and predicted phases of these elements, in the same method. Most of those were relaxed by a learned potential and then loosely by DFT, which in a few left the potential's cell as it was.", "The energies of the metals with a U, and of O₂, F₂ and Cl₂, each have a shift that is fitted to measured formation enthalpies.", "The formation energy is relative to bcc Cs, rhombohedral Bi, Mn's fitted energy and Cl₂'s fitted energy.", "Our list of phases has no other structure of this formula, so none was compared.", "In our tests on five chlorides and bromides, the gap in r²SCAN with a U was up to 1.5 eV too narrow.", "With spin–orbit coupling a gap in r²SCAN+U+rVV10 is usually too narrow, so it needn't be nearer the real one than the gap without.", "r²SCAN+U+rVV10 can choose the wrong magnetic order, or give one to a crystal that really has none."], "caution": "Some of these results are doubtful; see the notes after them.", "values": {"formation_energy_eV_per_atom": -1.579, "energy_above_hull_meV_per_atom": 38, "band_gap_eV": 4.08, "gap_is_direct": false, "least_direct_gap_eV": 4.12, "density_g_per_cm3": 3.29, "volume_Å3_per_atom": 34.21, "magnetic_order": "ferromagnetic", "kind_of_order_is_decided_in_this_method": false, "net_moment_μB_per_formula_unit": 5.0, "formation_energy_with_spin_orbit_eV_per_atom": -1.529, "band_gap_with_spin_orbit_eV": 2.99, "dimensions_of_bonding": 3, "is_polar": false, "nearest_neighbours_Å": {"Mn–Cl": 2.55, "Bi–Cl": 2.72, "Cs–Cl": 3.43}, "neighbours": {"Cs": "6 Cl at 3.43 Å [CsCl₆ octahedron, angles 80 to 102°]", "Bi": "6 Cl at 2.72 Å [BiCl₆ octahedron, angles 80 to 97°]", "Mn": "6 Cl at 2.55 Å [MnCl₆ octahedron, angles 86 to 97°]", "Cl": "1 Mn at 2.55 Å, 1 Bi at 2.72 Å (Mn–Cl–Bi 97°) and 1 Cs at 3.43 Å"}, "shortest_distances_of_other_pairs_Å": {"Bi–Mn": 3.95}, "lowest_mixture_of_other_formulas": [{"formula": "CsBi2Cl7", "space_group": "Pnma", "share_of_atoms": 0.556, "formation_energy_eV_per_atom": -1.429, "structure_is_by_analogy": true}, {"formula": "CsMn4Cl9", "space_group": "I4_1/a", "share_of_atoms": 0.259, "formation_energy_eV_per_atom": -1.759, "structure_is_from": "the Materials Project"}, {"formula": "CsMnCl3", "space_group": "R-3m", "share_of_atoms": 0.185, "formation_energy_eV_per_atom": -1.982, "structure_is_from": "the Materials Project"}], "energy_above_that_mixture_meV_per_atom": 38}, "structure": {"cell": {"a": 6.84, "c": 7.598}, "sites": [["Cs", "1a", 0, 0, 0], ["Bi", "1d", "1/3", "2/3", 0.5], ["Mn", "1f", "2/3", "1/3", 0.5], ["Cl", "6l", 0.3822, 0.0188, 0.3017]], "relaxed_in": "r²SCAN+U+rVV10 (U = 1.7 eV on Mn)", "before_relaxation": {"source": "a calculated one from the Alexandria database", "space_group": "P312", "cell": {"a": 6.961, "c": 7.72}, "sites": [["Cs", "1a", 0, 0, 0], ["Bi", "1d", "1/3", "2/3", 0.5], ["Mn", "1f", "2/3", "1/3", 0.5], ["Cl", "6l", 0.3886, 0.0199, 0.3051]]}}, "notes_on_the_results": {"notes": ["Another state ties with parallel spins, which are shown by convention.", "The lowest orders that were compared lie within 1 meV per magnetic atom of each other, so in this method the crystal would order only below about 10 K, if at all, unless other pairs of spins couple more strongly.", "Through its 6 Cl, Bi shares edges with 3 Mn. Through its 6 Cl, Mn shares edges with 3 Bi. That count leaves out Cs.", "The relaxed crystal is itself among the listed phases, one from Alexandria.", "The magnetic order is undecided, since the lowest states are too close to rank with confidence.", "The gap depends on the order: in r²SCAN+U+rVV10 and on the same k-points, another state, with opposed spins and no net moment, has a gap that is 0.06 eV wider.", "Occupations of the d shells' natural orbitals, out of 1 for each spin, with U = 1.7 eV on Mn: Mn, majority 1.00 × 3, 0.99 × 2 and minority 0.09 × 2, 0.02 × 3.", "The band gap is indirect, from a point near k = (0.67, −0.33, 0.18) to A. Both edges of the gap belong to the majority spin. The least direct gap within one spin lies at a point near k = (0, 0, 0.42). Here k is in the reciprocal axes of the conventional cell."]}, "run_times": {"relaxation_and_ground_state": ["The learned potential PET-OMat, first guess at the structure, which DFT may not use (9 atoms): 9 s on 4 vCPUs (AMD EPYC).", "r²SCAN+U+rVV10 single point, 9 runs (spin-polarised): from 7 s (9 atoms, 3×3×3 k-mesh, light settings) to 89 s (18 atoms, 96 k-points) on 4 vCPUs, summing to 3.8 min.", "r²SCAN+U+rVV10 relaxation (9 atoms, 48 k-points, spin-polarised, 5 steps): 42 s on 4 vCPUs (Intel Xeon Platinum 8259CL).", "r²SCAN+U+rVV10 single point with band energies, 4 runs (9 atoms, spin-polarised): from 25 s (3×3×3 k-mesh, bands at 16 k-points) to 64 s (192 k-points, bands at 35 k-points) on 4 vCPUs (Intel Xeon), summing to 2.5 min.", "r²SCAN+U+rVV10+SOC single point with band energies (9 atoms, 3×3×3 k-mesh, bands at 16 k-points): 6.1 min on 4 vCPUs (Intel Xeon Platinum 8259CL).", "r²SCAN+U+rVV10+SOC single point with band energies (9 atoms, 3×3×3 k-mesh, with a search for the band edges over many further k-points): 3.0 min on 16 vCPUs (AMD EPYC).", "Together these used 1.7 vCPU-hours."]}}